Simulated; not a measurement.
{"formula": "LiNbFeSi", "space_group": "F-43m", "property": "spin–orbit splittings at the band edges", "method": {"name": "r²SCAN with spin–orbit coupling", "program": "dft", "known_error": "In our tests on 11 semiconductors with no atom heavier than tellurium, r²SCAN's split-off energies were typically 5% under the measured ones (in Carrier and Wei, arXiv:cond-mat/0403409), while its gaps are usually too narrow, and its spin splittings have had only one test against measurement (Sakano et al., arXiv:1205.3005)."}, "notes": ["The bands, and so the gap, were made self-consistent with spin–orbit coupling, with no atom moved.", "The remaining notes are on the crystal's structure and ground state.", "r²SCAN puts the magnetic metals Cr, Fe and Co too low in energy beside many of their compounds, so one that has been made can seem unstable, most of all where that element is among its competing phases.", "In an intermetallic compound, boride, carbide or silicide of a transition metal, the gap in r²SCAN can be too wide as well as too narrow."], "values": {"r²SCAN_gap_without_the_coupling_eV": 0.71, "r²SCAN_gap_with_the_coupling_eV": 0.7, "valence_top_at": "L", "conduction_bottom_at": "X", "valence_spin_splitting_meV": 0, "valence_spin_splitting_coefficient_α_eV_Å": 0.05, "conduction_spin_splitting_meV": 0, "conduction_spin_splitting_coefficient_α_eV_Å": "under 0.05"}, "structure": {"cell": {"a": 5.789}, "sites": [["Li", "4a", 0, 0, 0], ["Nb", "4c", 0.25, 0.25, 0.25], ["Fe", "4b", 0.5, 0.5, 0.5], ["Si", "4d", 0.75, 0.75, 0.75]], "relaxed_in": "r²SCAN", "starting_structure": "a calculated one from the Open Quantum Materials Database"}, "ground_state": {"method": "r²SCAN", "program": "dft", "energy_above_hull_meV_per_atom": 97, "magnetic_order": "none"}, "notes_on_the_results": {"notes": ["Without the coupling, neither edge is a threefold level that lies clear of the other bands, so no split-off energy is given.", "Spins at the valence edge: the band's two branches lie within 1 meV of each other. Near L they part by 2αk, with a linear coefficient α of 0.05 eV Å across [1 1 1] and next to nothing along it. The two branches carry next to no spin.", "Spins at the conduction edge: the band's two branches lie within 1 meV of each other. Near X they have no splitting that is linear in k, or one with a coefficient under 0.05 eV Å. The fit gives about 0.027, which is too small to be resolved here."]}, "run_times": {"this_property": ["r²SCAN+SOC single point with band energies (4 atoms, 7×7×7 k-mesh, with a search for the band edges over many further k-points): 15 s on 4 vCPUs (Intel Xeon)."]}}